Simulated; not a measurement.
{"material": "amorphous Al₀.₅B₀.₅O₁.₀₉N₀.₂₇ on GaN", "family": "amorphous insulators on GaN and silicon carbide", "design": {"channel": "GaN", "host": "B", "guest": "Al", "share": 0.5, "nitrogen": 0.2}, "what": "one periodic stack of amorphous Al₀.₅B₀.₅O₁.₀₉N₀.₂₇ and GaN(0001), with two interfaces", "formula": "Al30Ga120B30H18N138O72", "method": "Quenched from the melt with the learned potential PET-MAD, and partly relaxed in r²SCAN with the channel's inner planes held. The barriers use this stack's line-up, HSE06 edges for the channel, and dielectric-dependent PBE0 edges for the vibrating glass. The channel is two mirrored halves, whose backs are capped with hydrogen and face each other across a gap.", "check_against_measurements": {"summary": "Barriers for holes were compared with 18 photoemission values from three groups, mostly of simple oxides on GaN. A change of insulator within one group's values was 0.63 eV off, against 1.03 eV for predicting no change, but among the metal oxides alone it was hardly better than predicting no change. Barriers for electrons failed the same check (1.6 eV off, no better than no change), and oxynitrides, the interface's own dipole and the other properties are unchecked.", "properties": {"barrier for holes": {"bar": "missed, with an error in a change of 0.63 eV, where 0.5 was allowed and predicting no change gives 1.03", "least_change_taken_as_resolved": "0.65 eV"}}, "failed": {"barrier for electrons": "an error in a change of 1.63 eV, against a bar of 0.50 and 1.60 for predicting no change"}}, "known_limit": "Against 12 measured cases on GaN and SiC, ten of this method's conduction edges were within about 0.8 eV, as often high as low. MgO's was about 3 eV too low, and that of an oxide of Al and Ti 1.5 eV too high. So a change in the barrier for electrons between insulators was no better than predicting none.", "caveats": ["By our own rule, a cell is partly crystallised if its cations' strongest Bragg peak is over half a perfect crystal's. Glassy ones have 0.15 to 0.4 of it, and some lie between.", "The hybrid's gaps of these glasses can miss those of real films by about 2 eV either way. Silica's is 9.9 eV against a measured 8.9 (Afanas'ev and Stesmans, 2000), and MgO's barriers on GaN are 2.3 eV for holes and 0.1 for electrons, against a measured 1.2 and 2.8 (Supardan and colleagues, 2019)."], "against_photoemission": "This very pair wasn't compared. In the check's Al₂O₃ on GaN, the insulator's conduction edge over the channel's valence edge is 0.13 eV above the median of 3 series of measurements (whose values span 0.8 eV), and the barrier for holes is within 0.1 eV of the median of 2 series of measurements (whose values span 0.8 eV). In the check's Al₀.₆₄Ti₀.₃₆O₁.₆₈ on GaN, the insulator's conduction edge over the channel's valence edge is 1.55 eV above one group's measured value, and the barrier for holes is 0.66 eV above one group's measured value. Nitrogen moves the valence edge, and this design may miss by another amount.", "quench_ps": 13.8, "partly_crystallised": false, "strongest_bragg_peak_of_the_cations": 0.153, "barriers_ev": {"electrons": 3.623, "holes": 0.178}, "r2scan_gap_at_one_k_point_ev": 0.83, "largest_force_left_ev_angstrom": 0.107, "structure_from_learned_potential": {"lattice_angstrom": [[9.567, 5.524, 0.0], [-9.567, 5.524, 0.0], [0.0, 0.0, 47.618]], "sites_fractional": [["Ga", 0.01, 0.5086, 0.586], ["Ga", 0.168, 0.8414, 0.5898], ["Ga", 0.9939, 0.9919, 0.5913], ["Ga", 0.1683, 0.3301, 0.5884], ["Ga", 0.3421, 0.6729, 0.589], ["Ga", 0.3334, 0.1664, 0.5821], ["Ga", 0.5077, 0.5043, 0.5913], ["Ga", 0.6766, 0.8379, 0.5877], ["Ga", 0.5023, 0.9956, 0.5885], ["Ga", 0.6656, 0.3278, 0.5873], ["Ga", 0.8408, 0.6623, 0.5893], ["Ga", 0.8417, 0.1739, 0.5902], ["N", 0.1803, 0.6805, 0.5752], ["N", 0.3379, 0.0018, 0.575], ["N", 0.1623, 0.1579, 0.5752], ["N", 0.3374, 0.5013, 0.5772], ["N", 0.5089, 0.834, 0.5746], ["N", 0.5005, 0.3355, 0.5753], ["N", 0.6769, 0.6696, 0.5756], ["N", 0.8391, 0.0076, 0.576], ["N", 0.6692, 0.1634, 0.5762], ["N", 0.8336, 0.4955, 0.575], ["N", 0.9988, 0.8289, 0.5752], ["N", 0.0058, 0.3381, 0.5753], ["Ga", 0.1696, 0.6696, 0.5344], ["Ga", 0.3335, 0.9983, 0.5338], ["Ga", 0.1641, 0.1648, 0.534], ["Ga", 0.3344, 0.5006, 0.5353], ["Ga", 0.5012, 0.8331, 0.5342], ["Ga", 0.5012, 0.3355, 0.5338], ["Ga", 0.6684, 0.6671, 0.5348], ["Ga", 0.8344, 0.0013, 0.5349], ["Ga", 0.6672, 0.1657, 0.5348], ["Ga", 0.8333, 0.5003, 0.5341], ["Ga", 0.9995, 0.8326, 0.5346], ["Ga", 0.0002, 0.3333, 0.5344], ["N", 0.0, 0.5, 0.5212], ["N", 0.1667, 0.8333, 0.5212], ["N", 0.0, 0.0, 0.5212], ["N", 0.1667, 0.3333, 0.5212], ["N", 0.3333, 0.6667, 0.5212], ["N", 0.3333, 0.1667, 0.5212], ["N", 0.5, 0.5, 0.5212], ["N", 0.6667, 0.8333, 0.5212], ["N", 0.5, 0.0, 0.5212], ["N", 0.6667, 0.3333, 0.5212], ["N", 0.8333, 0.6667, 0.5212], ["N", 0.8333, 0.1667, 0.5212], ["Ga", 0.0, 0.5, 0.4801], ["Ga", 0.1667, 0.8333, 0.4801], ["Ga", 0.0, 0.0, 0.4801], ["Ga", 0.1667, 0.3333, 0.4801], ["Ga", 0.3333, 0.6667, 0.4801], ["Ga", 0.3333, 0.1667, 0.4801], ["Ga", 0.5, 0.5, 0.4801], ["Ga", 0.6667, 0.8333, 0.4801], ["Ga", 0.5, 0.0, 0.4801], ["Ga", 0.6667, 0.3333, 0.4801], ["Ga", 0.8333, 0.6667, 0.4801], ["Ga", 0.8333, 0.1667, 0.4801], ["N", 0.1667, 0.6667, 0.4667], ["N", 0.3333, 1.0, 0.4667], ["N", 0.1667, 0.1667, 0.4667], ["N", 0.3333, 0.5, 0.4667], ["N", 0.5, 0.8333, 0.4667], ["N", 0.5, 0.3333, 0.4667], ["N", 0.6667, 0.6667, 0.4667], ["N", 0.8333, 1.0, 0.4667], ["N", 0.6667, 0.1667, 0.4667], ["N", 0.8333, 0.5, 0.4667], ["N", 0.0, 0.8333, 0.4667], ["N", 1.0, 0.3333, 0.4667], ["Ga", 0.1667, 0.6667, 0.4256], ["Ga", 0.3333, 1.0, 0.4256], ["Ga", 0.1667, 0.1667, 0.4256], ["Ga", 0.3333, 0.5, 0.4256], ["Ga", 0.5, 0.8333, 0.4256], ["Ga", 0.5, 0.3333, 0.4256], ["Ga", 0.6667, 0.6667, 0.4256], ["Ga", 0.8333, 1.0, 0.4256], ["Ga", 0.6667, 0.1667, 0.4256], ["Ga", 0.8333, 0.5, 0.4256], ["Ga", 0.0, 0.8333, 0.4256], ["Ga", 1.0, 0.3333, 0.4256], ["N", 0.0, 0.5, 0.4122], ["N", 0.1667, 0.8333, 0.4122], ["N", 0.0, 0.0, 0.4122], ["N", 0.1667, 0.3333, 0.4122], ["N", 0.3333, 0.6667, 0.4122], ["N", 0.3333, 0.1667, 0.4122], ["N", 0.5, 0.5, 0.4122], ["N", 0.6667, 0.8333, 0.4122], ["N", 0.5, 0.0, 0.4122], ["N", 0.6667, 0.3333, 0.4122], ["N", 0.8333, 0.6667, 0.4122], ["N", 0.8333, 0.1667, 0.4122], ["Ga", 0.0, 0.5, 0.3711], ["Ga", 0.1667, 0.8333, 0.3711], ["Ga", 0.0, 0.0, 0.3711], ["Ga", 0.1667, 0.3333, 0.3711], ["Ga", 0.3333, 0.6667, 0.3711], ["Ga", 0.3333, 0.1667, 0.3711], ["Ga", 0.5, 0.5, 0.3711], ["Ga", 0.6667, 0.8333, 0.3711], ["Ga", 0.5, 0.0, 0.3711], ["Ga", 0.6667, 0.3333, 0.3711], ["Ga", 0.8333, 0.6667, 0.3711], ["Ga", 0.8333, 0.1667, 0.3711], ["N", 0.1667, 0.6667, 0.3576], ["N", 0.3333, 1.0, 0.3576], ["N", 0.1667, 0.1667, 0.3576], ["N", 0.3333, 0.5, 0.3576], ["N", 0.5, 0.8333, 0.3576], ["N", 0.5, 0.3333, 0.3576], ["N", 0.6667, 0.6667, 0.3576], ["N", 0.8333, 1.0, 0.3576], ["N", 0.6667, 0.1667, 0.3576], ["N", 0.8333, 0.5, 0.3576], ["N", 0.0, 0.8333, 0.3576], ["N", 1.0, 0.3333, 0.3576], ["H", 0.3333, 1.0, 0.3362], ["H", 0.1667, 0.1667, 0.3362], ["H", 0.3333, 0.5, 0.3362], ["H", 0.5, 0.8333, 0.3362], ["H", 0.6667, 0.6667, 0.3362], ["H", 0.6667, 0.1667, 0.3362], ["H", 0.8333, 0.5, 0.3362], ["H", 0.0, 0.8333, 0.3362], ["H", 1.0, 0.3333, 0.3362], ["Ga", 0.0056, 0.5094, 0.0006], ["Ga", 0.1639, 0.8381, 0.0032], ["Ga", 0.996, 0.9981, 0.0017], ["Ga", 0.1619, 0.3303, 0.0011], ["Ga", 0.3451, 0.6711, 0.9998], ["Ga", 0.3365, 0.1714, 0.0046], ["Ga", 0.4959, 0.4976, 0.9969], ["Ga", 0.6774, 0.8319, 0.0001], ["Ga", 0.5026, 0.0007, 0.999], ["Ga", 0.6753, 0.3548, 0.9986], ["Ga", 0.8128, 0.6399, 0.9981], ["Ga", 0.8227, 0.1618, 0.001], ["N", 0.1777, 0.6739, 0.0125], ["N", 0.336, 0.0017, 0.0144], ["N", 0.1631, 0.1639, 0.0145], ["N", 0.3276, 0.4989, 0.0134], ["N", 0.5101, 0.8379, 0.0122], ["N", 0.502, 0.3393, 0.014], ["N", 0.659, 0.6588, 0.0135], ["N", 0.8336, 0.0026, 0.0148], ["N", 0.6616, 0.1752, 0.0121], ["N", 0.8449, 0.502, 0.017], ["N", 0.9867, 0.8242, 0.0121], ["N", 0.9946, 0.3326, 0.0114], ["Ga", 0.1683, 0.6668, 0.0545], ["Ga", 0.3346, 0.0003, 0.0553], ["Ga", 0.1658, 0.1662, 0.0554], ["Ga", 0.3338, 0.5002, 0.0543], ["Ga", 0.5017, 0.8342, 0.0541], ["Ga", 0.5021, 0.3361, 0.0546], ["Ga", 0.6655, 0.6647, 0.0541], ["Ga", 0.8329, 1.0, 0.0553], ["Ga", 0.6654, 0.1689, 0.0539], ["Ga", 0.8344, 0.5004, 0.056], ["Ga", 0.9963, 0.8306, 0.0542], ["Ga", 0.9989, 0.3336, 0.0541], ["N", 0.0, 0.5, 0.068], ["N", 0.1667, 0.8333, 0.068], ["N", 0.0, 0.0, 0.068], ["N", 0.1667, 0.3333, 0.068], ["N", 0.3333, 0.6667, 0.068], ["N", 0.3333, 0.1667, 0.068], ["N", 0.5, 0.5, 0.068], ["N", 0.6667, 0.8333, 0.068], ["N", 0.5, 0.0, 0.068], ["N", 0.6667, 0.3333, 0.068], ["N", 0.8333, 0.6667, 0.068], ["N", 0.8333, 0.1667, 0.068], ["Ga", 0.0, 0.5, 0.1091], ["Ga", 0.1667, 0.8333, 0.1091], ["Ga", 0.0, 0.0, 0.1091], ["Ga", 0.1667, 0.3333, 0.1091], ["Ga", 0.3333, 0.6667, 0.1091], ["Ga", 0.3333, 0.1667, 0.1091], ["Ga", 0.5, 0.5, 0.1091], ["Ga", 0.6667, 0.8333, 0.1091], ["Ga", 0.5, 0.0, 0.1091], ["Ga", 0.6667, 0.3333, 0.1091], ["Ga", 0.8333, 0.6667, 0.1091], ["Ga", 0.8333, 0.1667, 0.1091], ["N", 0.1667, 0.6667, 0.1225], ["N", 0.3333, 1.0, 0.1225], ["N", 0.1667, 0.1667, 0.1225], ["N", 0.3333, 0.5, 0.1225], ["N", 0.5, 0.8333, 0.1225], ["N", 0.5, 0.3333, 0.1225], ["N", 0.6667, 0.6667, 0.1225], ["N", 0.8333, 1.0, 0.1225], ["N", 0.6667, 0.1667, 0.1225], ["N", 0.8333, 0.5, 0.1225], ["N", 0.0, 0.8333, 0.1225], ["N", 1.0, 0.3333, 0.1225], ["Ga", 0.1667, 0.6667, 0.1636], ["Ga", 0.3333, 1.0, 0.1636], ["Ga", 0.1667, 0.1667, 0.1636], ["Ga", 0.3333, 0.5, 0.1636], ["Ga", 0.5, 0.8333, 0.1636], ["Ga", 0.5, 0.3333, 0.1636], ["Ga", 0.6667, 0.6667, 0.1636], ["Ga", 0.8333, 1.0, 0.1636], ["Ga", 0.6667, 0.1667, 0.1636], ["Ga", 0.8333, 0.5, 0.1636], ["Ga", 0.0, 0.8333, 0.1636], ["Ga", 1.0, 0.3333, 0.1636], ["N", 0.0, 0.5, 0.1771], ["N", 0.1667, 0.8333, 0.1771], ["N", 0.0, 0.0, 0.1771], ["N", 0.1667, 0.3333, 0.1771], ["N", 0.3333, 0.6667, 0.1771], ["N", 0.3333, 0.1667, 0.1771], ["N", 0.5, 0.5, 0.1771], ["N", 0.6667, 0.8333, 0.1771], ["N", 0.5, 0.0, 0.1771], ["N", 0.6667, 0.3333, 0.1771], ["N", 0.8333, 0.6667, 0.1771], ["N", 0.8333, 0.1667, 0.1771], ["Ga", 0.0, 0.5, 0.2182], ["Ga", 0.1667, 0.8333, 0.2182], ["Ga", 0.0, 0.0, 0.2182], ["Ga", 0.1667, 0.3333, 0.2182], ["Ga", 0.3333, 0.6667, 0.2182], ["Ga", 0.3333, 0.1667, 0.2182], ["Ga", 0.5, 0.5, 0.2182], ["Ga", 0.6667, 0.8333, 0.2182], ["Ga", 0.5, 0.0, 0.2182], ["Ga", 0.6667, 0.3333, 0.2182], ["Ga", 0.8333, 0.6667, 0.2182], ["Ga", 0.8333, 0.1667, 0.2182], ["N", 0.1667, 0.6667, 0.2316], ["N", 0.3333, 1.0, 0.2316], ["N", 0.1667, 0.1667, 0.2316], ["N", 0.3333, 0.5, 0.2316], ["N", 0.5, 0.8333, 0.2316], ["N", 0.5, 0.3333, 0.2316], ["N", 0.6667, 0.6667, 0.2316], ["N", 0.8333, 1.0, 0.2316], ["N", 0.6667, 0.1667, 0.2316], ["N", 0.8333, 0.5, 0.2316], ["N", 0.0, 0.8333, 0.2316], ["N", 1.0, 0.3333, 0.2316], ["H", 0.3333, 1.0, 0.253], ["H", 0.1667, 0.1667, 0.253], ["H", 0.3333, 0.5, 0.253], ["H", 0.5, 0.8333, 0.253], ["H", 0.6667, 0.6667, 0.253], ["H", 0.6667, 0.1667, 0.253], ["H", 0.8333, 0.5, 0.253], ["H", 0.0, 0.8333, 0.253], ["H", 1.0, 0.3333, 0.253], ["O", 0.0219, 0.5617, 0.9616], ["Al", 0.3057, 0.3806, 0.8087], ["O", 0.7857, 0.7955, 0.668], ["B", 0.4205, 0.0948, 0.8596], ["N", 0.7256, 0.4904, 0.9682], ["B", 0.9721, 0.5752, 0.6419], ["N", 0.6815, 0.8694, 0.8111], ["O", 0.1843, 0.1945, 0.919], ["B", 0.4481, 0.1472, 0.7006], ["O", 0.672, 0.6396, 0.7212], ["O", 0.6942, 0.3926, 0.8097], ["B", 0.874, 0.2883, 0.9209], ["O", 0.6428, 0.3264, 0.6258], ["Al", 0.3265, 0.0192, 0.9511], ["N", 0.0477, 0.3543, 0.6604], ["Al", 0.6337, 0.3096, 0.7487], ["N", 0.3269, 0.1583, 0.8644], ["B", 0.5846, 0.9053, 0.7296], ["O", 0.1679, 0.8744, 0.9645], ["Al", 0.8397, 0.4405, 0.6899], ["O", 0.5241, 0.2369, 0.7207], ["Al", 0.0655, 0.6753, 0.8308], ["Al", 0.2983, 0.8151, 0.8844], ["Al", 0.7619, 0.1126, 0.7719], ["B", 0.8809, 0.3903, 0.7455], ["O", 0.6883, 0.4257, 0.6739], ["O", 0.6425, 0.9569, 0.9235], ["B", 0.0375, 0.8186, 0.7266], ["Al", 0.147, 0.0696, 0.7041], ["Al", 0.4364, 0.8344, 0.9341], ["Al", 0.2308, 0.0916, 0.898], ["O", 0.4741, 0.4248, 0.8277], ["N", 0.4344, 0.8099, 0.7246], ["N", 0.4296, 0.4739, 0.9596], ["O", 0.3343, 0.1724, 0.9652], ["O", 0.1749, 0.2314, 0.7169], ["O", 0.4624, 0.9613, 0.6258], ["Al", 0.5306, 0.5553, 0.7491], ["O", 0.9221, 0.6872, 0.8205], ["B", 0.7521, 0.8871, 0.8381], ["N", 0.0002, 0.5521, 0.6706], ["Al", 0.6136, 0.2152, 0.8107], ["B", 0.3672, 0.1181, 0.7759], ["O", 0.691, 0.8382, 0.6279], ["O", 0.1505, 0.2722, 0.6242], ["O", 0.3774, 0.4584, 0.7284], ["B", 0.1446, 0.539, 0.7542], ["O", 0.4275, 0.425, 0.7781], ["O", 0.8391, 0.8314, 0.8401], ["O", 0.1694, 0.2995, 0.7779], ["Al", 0.0328, 0.1587, 0.9389], ["O", 0.9539, 0.6873, 0.9269], ["O", 0.2104, 0.5391, 0.6916], ["O", 0.7832, 0.6447, 0.8847], ["B", 0.9011, 0.271, 0.6518], ["N", 0.0214, 0.4376, 0.7482], ["O", 0.9254, 0.1355, 0.7749], ["O", 0.7362, 0.0774, 0.9665], ["Al", 0.3044, 0.2996, 0.9481], ["O", 0.0127, 0.3055, 0.8109], ["B", 0.3971, 0.5659, 0.9459], ["B", 0.6412, 0.5818, 0.8874], ["N", 0.9506, 0.9308, 0.6295], ["O", 0.504, 0.6868, 0.6785], ["O", 0.6582, 0.0795, 0.8053], ["B", 0.653, 0.7493, 0.7943], ["O", 0.2153, 0.2066, 0.8241], ["O", 0.4529, 0.845, 0.8068], ["B", 0.0742, 0.9343, 0.6413], ["O", 0.2554, 0.7842, 0.9223], ["O", 0.4977, 0.129, 0.6757], ["B", 0.1017, 0.4426, 0.8205], ["Al", 0.2772, 0.2962, 0.7512], ["Al", 0.6387, 0.2519, 0.6586], ["O", 0.3506, 0.5395, 0.9179], ["B", 0.4454, 0.6455, 0.8999], ["O", 0.1448, 0.2902, 0.9624], ["O", 0.4018, 0.6876, 0.9584], ["N", 0.5533, 0.5393, 0.6292], ["O", 0.1297, 0.9704, 0.8404], ["Al", 0.9137, 0.7829, 0.9023], ["O", 0.1978, 0.7598, 0.8031], ["O", 0.0361, 0.5083, 0.831], ["O", 0.9669, 0.0071, 0.9611], ["O", 0.7283, 0.9456, 0.8609], ["O", 0.1599, 0.9043, 0.6256], ["B", 0.1602, 0.3274, 0.6499], ["O", 0.3405, 0.0584, 0.9167], ["Al", 0.7925, 0.5932, 0.7373], ["B", 0.0888, 0.4881, 0.674], ["N", 0.2721, 0.6428, 0.7611], ["O", 0.8637, 0.6054, 0.6321], ["O", 0.3203, 0.8809, 0.7604], ["B", 0.2191, 0.1139, 0.8407], ["O", 0.2977, 0.1531, 0.7582], ["O", 0.0241, 0.9338, 0.723], ["O", 0.399, 0.7163, 0.6281], ["Al", 0.6329, 0.8573, 0.8902], ["O", 0.4477, 0.9639, 0.9604], ["Al", 0.489, 0.3356, 0.856], ["O", 0.8458, 0.1933, 0.6286], ["O", 0.1239, 0.7915, 0.7102], ["O", 0.4113, 0.9776, 0.8677], ["Al", 0.2298, 0.8963, 0.6828], ["O", 0.6499, 0.481, 0.7603], ["O", 0.7341, 0.8085, 0.9643], ["O", 0.6266, 0.9915, 0.7523], ["O", 0.6832, 0.9063, 0.7123], ["O", 0.8509, 0.3883, 0.9192], ["N", 0.5792, 0.6682, 0.892], ["O", 0.5634, 0.4388, 0.8845], ["O", 0.3018, 0.0109, 0.7958], ["N", 0.4376, 0.7734, 0.8953], ["Al", 0.3095, 0.6748, 0.8], ["B", 0.8321, 0.7294, 0.8226], ["B", 0.7453, 0.0635, 0.939], ["Al", 0.111, 0.7257, 0.9434], ["O", 0.305, 0.0608, 0.7032], ["B", 0.8151, 0.8608, 0.6426], ["B", 0.3409, 0.7808, 0.7476], ["O", 0.5767, 0.7034, 0.771], ["O", 0.1203, 0.9725, 0.6688], ["O", 0.9524, 0.7235, 0.7463], ["O", 0.8027, 0.2752, 0.6705], ["B", 0.394, 0.8408, 0.6406], ["N", 0.1375, 0.7693, 0.8639], ["O", 0.8579, 0.8859, 0.9204], ["B", 0.5897, 0.9294, 0.808], ["Al", 0.8556, 0.5182, 0.9432], ["B", 0.2701, 0.8808, 0.787], ["Al", 0.5967, 0.4671, 0.7988], ["B", 0.8456, 0.8906, 0.9488], ["O", 0.0509, 0.5609, 0.6222], ["O", 0.076, 0.9268, 0.8885], ["B", 0.1163, 0.8843, 0.8627], ["O", 0.7734, 0.2746, 0.7611], ["O", 0.5348, 0.198, 0.8445], ["N", 0.8823, 0.1733, 0.9248], ["B", 0.034, 0.2443, 0.7877], ["N", 0.3248, 0.819, 0.6664], ["O", 0.5138, 0.1952, 0.778], ["O", 0.7094, 0.6645, 0.8045], ["Al", 0.6744, 0.7629, 0.6968], ["Al", 0.6801, 0.4968, 0.6416], ["N", 0.8087, 0.4386, 0.7269], ["Al", 0.3676, 0.7202, 0.6913], ["O", 0.2708, 0.3566, 0.6665], ["Al", 0.2569, 0.4007, 0.7005], ["Al", 0.5327, 0.6807, 0.6423], ["N", 0.2524, 0.5104, 0.8175]]}, "structure_after_r2scan": {"lattice_angstrom": [[9.567, 5.524, 0.0], [-9.567, 5.524, 0.0], [0.0, 0.0, 47.618]], "sites_fractional": [["Ga", 0.0084, 0.5081, 0.5867], ["Ga", 0.166, 0.8402, 0.5904], ["Ga", 0.9918, 0.9901, 0.592], ["Ga", 0.1656, 0.3283, 0.5886], ["Ga", 0.3398, 0.6711, 0.5893], ["Ga", 0.3316, 0.1647, 0.5831], ["Ga", 0.5056, 0.5031, 0.5914], ["Ga", 0.6746, 0.8365, 0.5883], ["Ga", 0.4992, 0.993, 0.5892], ["Ga", 0.6639, 0.3263, 0.5879], ["Ga", 0.8391, 0.6614, 0.5902], ["Ga", 0.8393, 0.1726, 0.5908], ["N", 0.1788, 0.6795, 0.5753], ["N", 0.3361, 0.0004, 0.5751], ["N", 0.1608, 0.1567, 0.5754], ["N", 0.335, 0.4995, 0.5772], ["N", 0.5072, 0.8324, 0.5748], ["N", 0.499, 0.334, 0.5754], ["N", 0.6755, 0.6689, 0.5758], ["N", 0.8374, 0.0064, 0.5763], ["N", 0.6664, 0.1615, 0.5764], ["N", 0.8318, 0.4945, 0.5753], ["N", 0.9971, 0.8278, 0.5754], ["N", 0.0033, 0.3374, 0.5755], ["Ga", 0.1695, 0.6697, 0.5347], ["Ga", 0.3334, 0.9983, 0.5342], ["Ga", 0.164, 0.1645, 0.5343], ["Ga", 0.334, 0.5005, 0.5356], ["Ga", 0.5012, 0.8331, 0.5345], ["Ga", 0.5009, 0.3352, 0.5342], ["Ga", 0.6687, 0.6674, 0.5351], ["Ga", 0.8342, 0.0012, 0.5353], ["Ga", 0.6669, 0.1654, 0.5352], ["Ga", 0.8332, 0.5003, 0.5345], ["Ga", 0.9991, 0.8323, 0.535], ["Ga", 0.9998, 0.3334, 0.5347], ["N", 0.0, 0.5, 0.5212], ["N", 0.1667, 0.8333, 0.5212], ["N", 0.0, 0.0, 0.5212], ["N", 0.1667, 0.3333, 0.5212], ["N", 0.3333, 0.6667, 0.5212], ["N", 0.3333, 0.1667, 0.5212], ["N", 0.5, 0.5, 0.5212], ["N", 0.6667, 0.8333, 0.5212], ["N", 0.5, 0.0, 0.5212], ["N", 0.6667, 0.3333, 0.5212], ["N", 0.8333, 0.6667, 0.5212], ["N", 0.8333, 0.1667, 0.5212], ["Ga", 0.0, 0.5, 0.4801], ["Ga", 0.1667, 0.8333, 0.4801], ["Ga", 0.0, 0.0, 0.4801], ["Ga", 0.1667, 0.3333, 0.4801], ["Ga", 0.3333, 0.6667, 0.4801], ["Ga", 0.3333, 0.1667, 0.4801], ["Ga", 0.5, 0.5, 0.4801], ["Ga", 0.6667, 0.8333, 0.4801], ["Ga", 0.5, 0.0, 0.4801], ["Ga", 0.6667, 0.3333, 0.4801], ["Ga", 0.8333, 0.6667, 0.4801], ["Ga", 0.8333, 0.1667, 0.4801], ["N", 0.1667, 0.6667, 0.4667], ["N", 0.3333, 1.0, 0.4667], ["N", 0.1667, 0.1667, 0.4667], ["N", 0.3333, 0.5, 0.4667], ["N", 0.5, 0.8333, 0.4667], ["N", 0.5, 0.3333, 0.4667], ["N", 0.6667, 0.6667, 0.4667], ["N", 0.8333, 1.0, 0.4667], ["N", 0.6667, 0.1667, 0.4667], ["N", 0.8333, 0.5, 0.4667], ["N", 0.0, 0.8333, 0.4667], ["N", 1.0, 0.3333, 0.4667], ["Ga", 0.1667, 0.6667, 0.4256], ["Ga", 0.3333, 1.0, 0.4256], ["Ga", 0.1667, 0.1667, 0.4256], ["Ga", 0.3333, 0.5, 0.4256], ["Ga", 0.5, 0.8333, 0.4256], ["Ga", 0.5, 0.3333, 0.4256], ["Ga", 0.6667, 0.6667, 0.4256], ["Ga", 0.8333, 1.0, 0.4256], ["Ga", 0.6667, 0.1667, 0.4256], ["Ga", 0.8333, 0.5, 0.4256], ["Ga", 0.0, 0.8333, 0.4256], ["Ga", 1.0, 0.3333, 0.4256], ["N", 0.0, 0.5, 0.4122], ["N", 0.1667, 0.8333, 0.4122], ["N", 0.0, 0.0, 0.4122], ["N", 0.1667, 0.3333, 0.4122], ["N", 0.3333, 0.6667, 0.4122], ["N", 0.3333, 0.1667, 0.4122], ["N", 0.5, 0.5, 0.4122], ["N", 0.6667, 0.8333, 0.4122], ["N", 0.5, 0.0, 0.4122], ["N", 0.6667, 0.3333, 0.4122], ["N", 0.8333, 0.6667, 0.4122], ["N", 0.8333, 0.1667, 0.4122], ["Ga", 0.0, 0.5, 0.3711], ["Ga", 0.1667, 0.8333, 0.3711], ["Ga", 0.0, 0.0, 0.3711], ["Ga", 0.1667, 0.3333, 0.3711], ["Ga", 0.3333, 0.6667, 0.3711], ["Ga", 0.3333, 0.1667, 0.3711], ["Ga", 0.5, 0.5, 0.3711], ["Ga", 0.6667, 0.8333, 0.3711], ["Ga", 0.5, 0.0, 0.3711], ["Ga", 0.6667, 0.3333, 0.3711], ["Ga", 0.8333, 0.6667, 0.3711], ["Ga", 0.8333, 0.1667, 0.3711], ["N", 0.1667, 0.6667, 0.3576], ["N", 0.3333, 1.0, 0.3576], ["N", 0.1667, 0.1667, 0.3576], ["N", 0.3333, 0.5, 0.3576], ["N", 0.5, 0.8333, 0.3576], ["N", 0.5, 0.3333, 0.3576], ["N", 0.6667, 0.6667, 0.3576], ["N", 0.8333, 1.0, 0.3576], ["N", 0.6667, 0.1667, 0.3576], ["N", 0.8333, 0.5, 0.3576], ["N", 0.0, 0.8333, 0.3576], ["N", 1.0, 0.3333, 0.3576], ["H", 0.3333, 1.0, 0.3362], ["H", 0.1667, 0.1667, 0.3362], ["H", 0.3333, 0.5, 0.3362], ["H", 0.5, 0.8333, 0.3362], ["H", 0.6667, 0.6667, 0.3362], ["H", 0.6667, 0.1667, 0.3362], ["H", 0.8333, 0.5, 0.3362], ["H", 0.0, 0.8333, 0.3362], ["H", 1.0, 0.3333, 0.3362], ["Ga", 0.0036, 0.5088, 0.0003], ["Ga", 0.1623, 0.8373, 0.0032], ["Ga", 0.9952, 0.9986, 0.0014], ["Ga", 0.161, 0.3306, 0.0007], ["Ga", 0.3441, 0.6706, 0.9993], ["Ga", 0.3351, 0.1709, 0.0041], ["Ga", 0.4951, 0.4964, 0.9965], ["Ga", 0.6762, 0.8313, 0.0002], ["Ga", 0.5012, 1.0, 0.9984], ["Ga", 0.6742, 0.3547, 0.9987], ["Ga", 0.8109, 0.6406, 0.9979], ["Ga", 0.8207, 0.1604, 0.0006], ["N", 0.1764, 0.6733, 0.0124], ["N", 0.3348, 0.0013, 0.0143], ["N", 0.1624, 0.1642, 0.0144], ["N", 0.3266, 0.4988, 0.0133], ["N", 0.5086, 0.8376, 0.0122], ["N", 0.5006, 0.3382, 0.014], ["N", 0.6571, 0.6579, 0.0138], ["N", 0.8329, 0.0025, 0.0148], ["N", 0.6601, 0.1739, 0.012], ["N", 0.8439, 0.5026, 0.017], ["N", 0.9858, 0.825, 0.0123], ["N", 0.993, 0.3321, 0.0113], ["Ga", 0.1682, 0.6667, 0.0543], ["Ga", 0.3346, 0.0004, 0.055], ["Ga", 0.1656, 0.1663, 0.0552], ["Ga", 0.3336, 0.5002, 0.0541], ["Ga", 0.5016, 0.8341, 0.0539], ["Ga", 0.5018, 0.336, 0.0545], ["Ga", 0.6652, 0.6644, 0.0541], ["Ga", 0.8329, 0.0, 0.0551], ["Ga", 0.6651, 0.1688, 0.0536], ["Ga", 0.8345, 0.5005, 0.0559], ["Ga", 0.9958, 0.8307, 0.054], ["Ga", 0.9986, 0.3334, 0.0538], ["N", 0.0, 0.5, 0.068], ["N", 0.1667, 0.8333, 0.068], ["N", 0.0, 0.0, 0.068], ["N", 0.1667, 0.3333, 0.068], ["N", 0.3333, 0.6667, 0.068], ["N", 0.3333, 0.1667, 0.068], ["N", 0.5, 0.5, 0.068], ["N", 0.6667, 0.8333, 0.068], ["N", 0.5, 0.0, 0.068], ["N", 0.6667, 0.3333, 0.068], ["N", 0.8333, 0.6667, 0.068], ["N", 0.8333, 0.1667, 0.068], ["Ga", 0.0, 0.5, 0.1091], ["Ga", 0.1667, 0.8333, 0.1091], ["Ga", 0.0, 0.0, 0.1091], ["Ga", 0.1667, 0.3333, 0.1091], ["Ga", 0.3333, 0.6667, 0.1091], ["Ga", 0.3333, 0.1667, 0.1091], ["Ga", 0.5, 0.5, 0.1091], ["Ga", 0.6667, 0.8333, 0.1091], ["Ga", 0.5, 0.0, 0.1091], ["Ga", 0.6667, 0.3333, 0.1091], ["Ga", 0.8333, 0.6667, 0.1091], ["Ga", 0.8333, 0.1667, 0.1091], ["N", 0.1667, 0.6667, 0.1225], ["N", 0.3333, 1.0, 0.1225], ["N", 0.1667, 0.1667, 0.1225], ["N", 0.3333, 0.5, 0.1225], ["N", 0.5, 0.8333, 0.1225], ["N", 0.5, 0.3333, 0.1225], ["N", 0.6667, 0.6667, 0.1225], ["N", 0.8333, 1.0, 0.1225], ["N", 0.6667, 0.1667, 0.1225], ["N", 0.8333, 0.5, 0.1225], ["N", 0.0, 0.8333, 0.1225], ["N", 1.0, 0.3333, 0.1225], ["Ga", 0.1667, 0.6667, 0.1636], ["Ga", 0.3333, 1.0, 0.1636], ["Ga", 0.1667, 0.1667, 0.1636], ["Ga", 0.3333, 0.5, 0.1636], ["Ga", 0.5, 0.8333, 0.1636], ["Ga", 0.5, 0.3333, 0.1636], ["Ga", 0.6667, 0.6667, 0.1636], ["Ga", 0.8333, 1.0, 0.1636], ["Ga", 0.6667, 0.1667, 0.1636], ["Ga", 0.8333, 0.5, 0.1636], ["Ga", 0.0, 0.8333, 0.1636], ["Ga", 1.0, 0.3333, 0.1636], ["N", 0.0, 0.5, 0.1771], ["N", 0.1667, 0.8333, 0.1771], ["N", 0.0, 0.0, 0.1771], ["N", 0.1667, 0.3333, 0.1771], ["N", 0.3333, 0.6667, 0.1771], ["N", 0.3333, 0.1667, 0.1771], ["N", 0.5, 0.5, 0.1771], ["N", 0.6667, 0.8333, 0.1771], ["N", 0.5, 0.0, 0.1771], ["N", 0.6667, 0.3333, 0.1771], ["N", 0.8333, 0.6667, 0.1771], ["N", 0.8333, 0.1667, 0.1771], ["Ga", 0.0, 0.5, 0.2182], ["Ga", 0.1667, 0.8333, 0.2182], ["Ga", 0.0, 0.0, 0.2182], ["Ga", 0.1667, 0.3333, 0.2182], ["Ga", 0.3333, 0.6667, 0.2182], ["Ga", 0.3333, 0.1667, 0.2182], ["Ga", 0.5, 0.5, 0.2182], ["Ga", 0.6667, 0.8333, 0.2182], ["Ga", 0.5, 0.0, 0.2182], ["Ga", 0.6667, 0.3333, 0.2182], ["Ga", 0.8333, 0.6667, 0.2182], ["Ga", 0.8333, 0.1667, 0.2182], ["N", 0.1667, 0.6667, 0.2316], ["N", 0.3333, 1.0, 0.2316], ["N", 0.1667, 0.1667, 0.2316], ["N", 0.3333, 0.5, 0.2316], ["N", 0.5, 0.8333, 0.2316], ["N", 0.5, 0.3333, 0.2316], ["N", 0.6667, 0.6667, 0.2316], ["N", 0.8333, 1.0, 0.2316], ["N", 0.6667, 0.1667, 0.2316], ["N", 0.8333, 0.5, 0.2316], ["N", 0.0, 0.8333, 0.2316], ["N", 1.0, 0.3333, 0.2316], ["H", 0.3333, 1.0, 0.253], ["H", 0.1667, 0.1667, 0.253], ["H", 0.3333, 0.5, 0.253], ["H", 0.5, 0.8333, 0.253], ["H", 0.6667, 0.6667, 0.253], ["H", 0.6667, 0.1667, 0.253], ["H", 0.8333, 0.5, 0.253], ["H", 0.0, 0.8333, 0.253], ["H", 1.0, 0.3333, 0.253], ["O", 0.0146, 0.5589, 0.9616], ["Al", 0.2925, 0.3745, 0.8085], ["O", 0.7776, 0.7936, 0.6687], ["B", 0.4091, 0.0905, 0.8594], ["N", 0.7205, 0.4903, 0.9688], ["B", 0.9658, 0.5733, 0.6424], ["N", 0.6715, 0.8655, 0.8109], ["O", 0.1793, 0.1944, 0.9186], ["B", 0.4385, 0.1404, 0.7009], ["O", 0.6626, 0.6376, 0.7219], ["O", 0.68, 0.3882, 0.8105], ["B", 0.8635, 0.2836, 0.9209], ["O", 0.6363, 0.3234, 0.6261], ["Al", 0.3195, 0.0161, 0.9505], ["N", 0.0372, 0.3493, 0.6604], ["Al", 0.6217, 0.3045, 0.749], ["N", 0.3155, 0.1539, 0.8639], ["B", 0.5707, 0.9014, 0.7296], ["O", 0.1629, 0.8715, 0.9648], ["Al", 0.8311, 0.4372, 0.6906], ["O", 0.5139, 0.231, 0.7208], ["Al", 0.0536, 0.6691, 0.831], ["Al", 0.2875, 0.811, 0.8841], ["Al", 0.748, 0.1082, 0.7719], ["B", 0.8697, 0.386, 0.7461], ["O", 0.6803, 0.4219, 0.6742], ["O", 0.6352, 0.9533, 0.9233], ["B", 0.0263, 0.8092, 0.7278], ["Al", 0.1392, 0.0605, 0.7055], ["Al", 0.431, 0.8331, 0.9337], ["Al", 0.2199, 0.0881, 0.8973], ["O", 0.461, 0.4208, 0.8277], ["N", 0.4212, 0.8029, 0.7249], ["N", 0.4263, 0.4722, 0.9594], ["O", 0.3313, 0.1713, 0.9649], ["O", 0.1671, 0.2248, 0.7163], ["O", 0.4533, 0.9546, 0.626], ["Al", 0.5184, 0.5505, 0.7495], ["O", 0.9092, 0.6806, 0.8217], ["B", 0.7412, 0.8838, 0.8378], ["N", 0.9907, 0.5466, 0.6708], ["Al", 0.6019, 0.2108, 0.8107], ["B", 0.354, 0.1124, 0.7759], ["O", 0.6852, 0.8357, 0.6283], ["O", 0.137, 0.2658, 0.6241], ["O", 0.3675, 0.4532, 0.7282], ["B", 0.1315, 0.5323, 0.7542], ["O", 0.4143, 0.4182, 0.778], ["O", 0.8245, 0.824, 0.8407], ["O", 0.1568, 0.2951, 0.7776], ["Al", 0.0287, 0.1591, 0.9384], ["O", 0.9473, 0.6858, 0.9273], ["O", 0.2006, 0.5317, 0.6919], ["O", 0.7708, 0.6343, 0.8863], ["B", 0.8907, 0.2672, 0.6522], ["N", 0.0096, 0.4285, 0.7478], ["O", 0.9118, 0.1316, 0.7744], ["O", 0.7312, 0.0721, 0.9665], ["Al", 0.3012, 0.2984, 0.9472], ["O", 0.0004, 0.3, 0.8108], ["B", 0.3934, 0.5644, 0.9458], ["B", 0.6289, 0.5764, 0.8878], ["N", 0.9439, 0.926, 0.6301], ["O", 0.496, 0.6823, 0.6789], ["O", 0.6439, 0.0733, 0.8053], ["B", 0.6418, 0.7444, 0.7944], ["O", 0.203, 0.2001, 0.8234], ["O", 0.441, 0.8372, 0.8075], ["B", 0.0679, 0.9306, 0.642], ["O", 0.2497, 0.783, 0.9228], ["O", 0.4869, 0.1252, 0.6755], ["B", 0.0901, 0.437, 0.8206], ["Al", 0.2662, 0.2915, 0.7512], ["Al", 0.6304, 0.2479, 0.6591], ["O", 0.3449, 0.5378, 0.9183], ["B", 0.4382, 0.6441, 0.8998], ["O", 0.1423, 0.2891, 0.9623], ["O", 0.4004, 0.6875, 0.9586], ["N", 0.5485, 0.5374, 0.6292], ["O", 0.1189, 0.9644, 0.8401], ["Al", 0.9046, 0.7777, 0.902], ["O", 0.1857, 0.7545, 0.8036], ["O", 0.0247, 0.5024, 0.8316], ["O", 0.9652, 0.0085, 0.9612], ["O", 0.7187, 0.9457, 0.8604], ["O", 0.1578, 0.9085, 0.6256], ["B", 0.1491, 0.3231, 0.6498], ["O", 0.3282, 0.0545, 0.9164], ["Al", 0.7808, 0.5886, 0.7382], ["B", 0.0798, 0.4827, 0.6743], ["N", 0.2591, 0.6357, 0.7615], ["O", 0.8563, 0.6022, 0.6322], ["O", 0.3084, 0.8744, 0.7609], ["B", 0.2074, 0.108, 0.8402], ["O", 0.2842, 0.1467, 0.7581], ["O", 0.0146, 0.9258, 0.7243], ["O", 0.3928, 0.7105, 0.6281], ["Al", 0.6212, 0.8547, 0.8889], ["O", 0.4426, 0.9633, 0.9601], ["Al", 0.478, 0.3314, 0.8556], ["O", 0.833, 0.1904, 0.6289], ["O", 0.1111, 0.7808, 0.711], ["O", 0.3998, 0.9737, 0.868], ["Al", 0.2189, 0.8852, 0.6838], ["O", 0.6372, 0.4754, 0.7605], ["O", 0.7365, 0.8045, 0.9653], ["O", 0.6131, 0.9875, 0.7523], ["O", 0.6695, 0.9044, 0.7118], ["O", 0.8369, 0.3815, 0.9199], ["N", 0.5715, 0.6672, 0.8919], ["O", 0.546, 0.4336, 0.8847], ["O", 0.2891, 0.0052, 0.7958], ["N", 0.4279, 0.7704, 0.895], ["Al", 0.2966, 0.6685, 0.8004], ["B", 0.8189, 0.723, 0.8231], ["B", 0.739, 0.0592, 0.9387], ["Al", 0.1041, 0.723, 0.9433], ["O", 0.2959, 0.0495, 0.7041], ["B", 0.8087, 0.8578, 0.6433], ["B", 0.3279, 0.7735, 0.7481], ["O", 0.5632, 0.6971, 0.7714], ["O", 0.1096, 0.9618, 0.6698], ["O", 0.9416, 0.7153, 0.7477], ["O", 0.7936, 0.2707, 0.6714], ["B", 0.3843, 0.8339, 0.6411], ["N", 0.1253, 0.7637, 0.8644], ["O", 0.8545, 0.8829, 0.921], ["B", 0.5775, 0.9231, 0.8081], ["Al", 0.8476, 0.5164, 0.9429], ["B", 0.2577, 0.8749, 0.7874], ["Al", 0.5837, 0.4623, 0.7989], ["B", 0.8448, 0.889, 0.9491], ["O", 0.0492, 0.5674, 0.6225], ["O", 0.0652, 0.9235, 0.8882], ["B", 0.1049, 0.879, 0.8624], ["O", 0.7613, 0.2723, 0.7621], ["O", 0.5244, 0.1938, 0.8447], ["N", 0.8755, 0.1704, 0.9249], ["B", 0.0209, 0.2402, 0.7872], ["N", 0.3137, 0.8097, 0.6665], ["O", 0.5005, 0.1912, 0.7782], ["O", 0.6981, 0.6597, 0.8046], ["Al", 0.6654, 0.7609, 0.6976], ["Al", 0.6732, 0.4932, 0.6421], ["N", 0.7973, 0.4343, 0.7274], ["Al", 0.3575, 0.7125, 0.6917], ["O", 0.2623, 0.3552, 0.6657], ["Al", 0.2489, 0.3941, 0.7002], ["Al", 0.5273, 0.6779, 0.6429], ["N", 0.2406, 0.5044, 0.818]]}, "definitions": "The barrier for holes is the channel's valence edge less the insulator's, and that for electrons is the insulator's conduction edge less the channel's. By our own rule, the glass's valence edge passes over one filled level for every 20 anions, which in oxides usually puts it 0.2 to 0.7 eV under the highest, and with nitrogen can put it further. Its conduction edge passes over up to as many empty levels that are spread over fewer than ten atoms.", "run_times": ["r²SCAN and HSE06 on the channel's crystal (4 atoms): 11 s on 16 vCPUs (Intel Xeon).", "melt, quench and vibrations of the glass with PET-MAD, 6 runs (132 atoms): 3,272 to 4,086 s each on 4 vCPUs (AMD EPYC).", "r²SCAN relaxation of the glass in the DFT code, 6 runs (132 atoms): 160 to 416 s each on 16 vCPUs (AMD EPYC, Intel Xeon).", "levels of the glass in the DFT code, once with HSE06 and twice with dielectric-dependent PBE0, 6 runs (132 atoms): 178 to 920 s each on 16 vCPUs (AMD EPYC, Intel Xeon).", "melt and quench of the insulator on the channel with PET-MAD, 10 runs (318 atoms): 920 to 4,682 s each on 16 vCPUs (AMD EPYC, Intel Xeon).", "r²SCAN relaxation of the stack in the DFT code, 10 runs (408 atoms): 345 to 1,339 s each on 16 vCPUs (AMD EPYC, Intel Xeon)."]}